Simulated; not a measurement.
{"formula": "RbVSe2", "space_group": "Fddd", "property": "altermagnetism and spin splitting", "method": {"name": "r²SCAN+rVV10", "program": "dft", "known_error": "Its classing of a given order agreed with a second analysis for all 137 antiferromagnets in our tests, so it is as sure as the calculated order and structure."}, "notes": ["These values belong to the calculated collinear order, which may well not be the real one, and another order would have others.", "The remaining notes are on the crystal's structure and ground state.", "Without a U, the gap in r²SCAN+rVV10 of a compound with moments on an open d shell can be several times too narrow.", "r²SCAN+rVV10 can choose the wrong magnetic order, or give one to a crystal that really has none."], "caution": "The crystal's structure or ground state is in some doubt; see the notes after the results.", "values": {"is_altermagnet": false, "largest_spin_moment_within_a_sphere_μB": 1.63}, "structure": {"origin_choice": 2, "cell": {"a": 5.937, "b": 13.489, "c": 24.203}, "sites": [["Rb", "16g", 0.125, 0.125, 0.3023], ["V", "8a", 0.125, 0.125, 0.125], ["V", "8b", 0.125, 0.125, 0.625], ["Se", "32h", 0.1211, 0.2756, 0.429]], "relaxed_in": "r²SCAN+rVV10", "starting_structure": "a calculated one from the Materials Project"}, "ground_state": {"method": "r²SCAN+rVV10", "program": "dft", "energy_above_hull_meV_per_atom": 64, "magnetic_order": "antiferromagnetic"}, "notes_on_the_results": {"notes": ["In the calculated order, spins are opposed in half of the V1–V2 pairs at 2.97 Å. An element's sites are numbered as they come in the structure. The real crystal's pattern can be another.", "It isn't an altermagnet, since a translation takes one spin's atoms to the other's, which makes the two spins' bands the same at every k-point. None of the orders that were searched is one.", "The remaining notes are on the crystal's structure and ground state.", "In its magnetic order, a distortion strains the crystal by up to 0.3% and shifts atoms by up to 0.09 Å, which is averaged out in the structure that is given."]}}